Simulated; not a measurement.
{"formula": "AgMgF6", "space_group": "P-31c", "property": "a calculation that gave no result", "of": {"calculation": "magnetocrystalline anisotropy", "settings": {"functional": "r2SCAN", "self-consistent": false}}, "method": {"name": "magnetocrystalline anisotropy, for the crystal as relaxed in r²SCAN", "program": "dft"}, "notes": ["The remaining notes are on the crystal's structure and ground state.", "r²SCAN can choose the wrong magnetic order, or give one to a crystal that really has none."], "caution": "The crystal's structure or ground state is in some doubt; see the notes after the results.", "structure": {"cell": {"a": 4.903, "c": 9.341}, "sites": [["Ag", "2b", 0, 0, 0], ["Mg", "2c", "1/3", "2/3", 0.25], ["F", "12i", 0.0088, 0.3315, 0.1244]], "relaxed_in": "r²SCAN", "starting_structure": "a calculated one from the Alexandria database"}, "ground_state": {"method": "r²SCAN", "program": "dft", "energy_above_hull_meV_per_atom": 40, "magnetic_order": "antiferromagnetic", "kind_of_order_is_decided_in_this_method": false}, "notes_on_the_results": {"notes": ["The anisotropy is not settled, since second variation comes out unstable, and self-consistent runs alone aren't made for an order of so low a symmetry. The finest k-mesh has 75 points, with a smearing of 0.05 eV. An unstable response may be the method's fault, or the calculated collinear order may be no minimum.", "The remaining notes are on the crystal's structure and ground state.", "The magnetic order is undecided, since the lowest states are too close to rank with confidence.", "The gap depends on the order: in r²SCAN and on the same k-points, another state, with a net moment of 1.0 μB per formula unit, has a gap that is 0.14 eV narrower.", "A distortion to a lower symmetry strains the crystal by up to 1.4% and shifts atoms by up to 0.09 Å, which is averaged out in the structure that is given.", "Without a U, the gap in r²SCAN of a compound with moments on an open d shell can be several times too narrow."]}, "run_times": {"this_calculation": ["r²SCAN single point with force-theorem magnetic anisotropy, stopped by an error, 3 runs (16 atoms, 75 k-points, spin-polarised): 25 s to 1.7 min each on 16 vCPUs, summing to 2.7 min.", "r²SCAN single point (16 atoms, 75 k-points, spin-polarised): 15 s on 16 vCPUs (AMD EPYC).", "pymatgen, Ewald sums of magnetic dipoles: 2 s on 4 vCPUs (AMD EPYC).", "Together these used 47 vCPU-minutes."]}}